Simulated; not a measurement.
{"formula": "Sr3Al2Ge2", "space_group": "C2/m", "property": "orbital make-up of the electronic states", "method": {"name": "r²SCAN, with Löwdin's projections of the states", "program": "our DFT code", "known_error": "In our tests on 61 crystals, our DFT code and VASP agreed within 0.05 eV on a centre and 1 point on a share nine times in ten, but another choice of orbitals often changes a share by 10 to 60% of itself, and typically moves a centre by 0.1 eV, or by 0.3 for an early metal's d and 0.7 for a metal's p."}, "notes": ["Our DFT code projects the states on free atoms' orbitals, made orthogonal by Löwdin's method, and our own script averages over energy, so counts and shares are approximate.", "A shell's centre is the mean energy of the middle 80% of its filled states, over all its element's atoms, and its marks are the means around their 10% and 90% points. Its count includes its share of the bonds, so a formally empty shell has one too.", "Energies are from the Fermi level, and states are counted down to −17 eV. A shell may have gaps between its marks, so its centre is a mean and needn't be a level. Weight in a distant band can pull a mark far out, and the centre too.", "Densities of states are of both spins, and are converged to about 5%, except beside narrow peaks and in dips. Those at the Fermi level are averaged over about 0.1 eV, so beside a steep edge they take in its tail.", "The rest of the states lies in shells that aren't named, such as most elements' outer s, or in no orbital, as between the atoms. Most metals' empty p shells aren't projected on, so their neighbours' counts and shares take in part of that weight.", "The empty d shell of Sr is projected on for the shares, and not for the counts.", "The d shell of Sr is wide enough to take in part of the neighbours' states, so its weight at the Fermi level can be too high."], "caution": "The crystal's structure or ground state is in some doubt; see the notes after the results.", "structure": {"cell": {"a": 11.77, "b": 4.643, "c": 8.201, "beta": 115.94}, "sites": [["Sr", "2a", 0, 0, 0], ["Sr", "4i", 0.177, 0, 0.622], ["Al", "4i", 0.308, 0, 0.0704], ["Ge", "4i", 0.4796, 0, 0.6553]], "relaxed_in": "r²SCAN", "starting_structure": "a calculated one from the Alexandria database"}, "values": {"filled_shells": {"Al 3p": {"electrons_per_atom": 2.6, "centre_eV": -2.18, "lower_mark_eV": -6.3, "upper_mark_eV": -0.5}, "Ge 4s": {"electrons_per_atom": 1.6, "centre_eV": -8.08, "lower_mark_eV": -9.3, "upper_mark_eV": -4.3}, "Ge 4p": {"electrons_per_atom": 3.6, "centre_eV": -1.82, "lower_mark_eV": -4.2, "upper_mark_eV": -0.6}}, "states_at_the_fermi_level_per_eV_per_atom": 0.36, "mean_states_per_eV_per_atom_in_ranges_from_the_fermi_level": {"−1.5 to 0 eV": 0.6, "−0.3 to 0 eV": 0.34, "0 to 0.3 eV": 0.39, "0 to 1.5 eV": 0.45}, "shares_at_the_fermi_level_percent": {"Sr 4d": 38, "Al 3p": 28, "Ge 4p": 27, "Ge 4s": 2, "the rest": 6}, "states_at_the_fermi_level_per_eV_per_atom_of_its_element": {"Sr 4d": 0.32, "Al 3p": 0.36, "Ge 4s": 0.019, "Ge 4p": 0.34}}, "ground_state": {"method": "r²SCAN", "program": "our DFT code", "energy_above_hull_meV_per_atom": 97, "magnetic_order": "none"}, "notes_on_the_results": {"notes": ["Within 1.5 eV of the Fermi level the density of states, per eV and atom and averaged over about 0.1 eV, is highest (0.82) at −1.10 eV. It stays above half of that from −2.83 to −0.43 eV, which reaches beyond those 1.5 eV. Within 1.5 eV of the Fermi level it is lowest (0.31) at −0.25 eV.", "The remaining notes are on the crystal's structure and ground state.", "The crystal lies 97 meV per atom above another structure of this formula, one from the Materials Project in space group Immm."]}, "run_times": {"this_property": ["Our DFT code, r²SCAN single point with density of states, 2 runs (7 atoms, 9×9×9 k-mesh, 16×16×16 k-mesh for the density of states): 87 to 93 s each on 16 vCPUs (Intel Xeon).", "Of these, the runs added for the analysis of the shells (methods run: r²SCAN) used 25 vCPU-minutes.", "Of these, the runs added for the analysis of the Fermi level (methods run: r²SCAN) used 23 vCPU-minutes.", "A calculation may also rest on runs that weren't added for it."]}}